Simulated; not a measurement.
{"film": "amorphous Ga–Zn oxide (Ga:Zn = 1:5)", "defect": "an oxygen vacancy", "method": "Plane-wave PAW DFT in VASP 6.6.1, with the potentials In_d, Ga_d_GW, Zn, O and H, at 450 eV, in a periodic amorphous cell of about 72 metal atoms, made self-consistent at the one k-point (¼, ¼, ¼). Each run begins with a rough one in PBEsol, which in a charged cell gives a BRMIX warning, as it starts from neutral atoms. Every run is a single point at a structure that r²SCAN relaxed in our DFT code, in a cell that a learned potential had quenched. A defect's structure is a minimum from a search about one site. It needn't be the lowest there, nor its charge the stable one. The cell has one defect for about 100 O, and a uniform background cancels any charge. Its O are matched to the perfect film's by the least movement, which also names any vacant site, and a distance from the defect is from the nearest of that site and its H. r²SCAN and LAK are meta-GGAs, and HSE06 is a screened hybrid. A shift is a core electron's binding energy, as XPS sees it, less its element's mean in the perfect cell. An initial-state shift has no hole, and is that of the depth of r²SCAN's 1s level, for the metals too. A shift with the hole comes from the cost in total energy of taking an electron from one atom's O 1s, In 3d, Ga 2p or Zn 2p shell and out of the cell, while the valence electrons relax, without spin, and the atoms and the other core electrons are held. That cost less the 1s level's depth is set against its mean over eight O, or two atoms of that metal, drawn at random from the perfect cell, and the difference is added to the initial-state shift. A defect's cell is aligned with the perfect one on the levels of the half of the atoms that lie furthest from the defect. The atoms described are any hydroxyl's O, the nearest metal to any H on metal and, where electrons are trapped, the nearby metal or pair of metals whose spheres gain most s electrons in r²SCAN. Beside an H, those must also match the metals that hold the electrons in our DFT code. If that leaves no O or no metal, the most changed one is added, which is that within 4 Å whose 1s level the defect moves most, up or down. In, Ga and Zn count as bonded to O within 2.65, 2.35 and 2.5 Å, and to H within 2.45, 2.2 and 2.25, and H to O within 1.3.", "film's_making": "The film is modelled by 7 cubic, periodic and stoichiometric cells of 150 atoms, with no surface and no hydrogen of their own. A learned potential cooled each from a melt, at 30 K/ps from 1,900 to 700 K, at no pressure. Most compositions were cooled more slowly, but those like this one then tend to crystallise. 1 more of this film's cells was dropped for beginning to crystallise. r²SCAN relaxed the cells to zero pressure, though a cube keeps a shear stress of about 1 GPa, and aged them: it put a vacancy (neutral, and +2) or a proton at each O, or a hydride beside each metal atom, relaxed, undid that and relaxed again, and kept any form that was over 0.04 eV lower with no O–O or metal–metal bond. A wider search can still find lower ones. A sputtered or ALD film isn't made so, and its structure may differ.", "known_errors": "An initial-state shift can have the wrong sign beside a defect: in our first 450 or so defects, r²SCAN's hole added 0.4 to 1.0 eV at a hydroxyl, and took 0.3 to 1.0 eV from a metal with trapped electrons, 0.2 ± 0.1 from a hydride's metal and 0.1 ± 0.2 from an O beside a vacancy. Beside a charged defect that was alone, with no free carriers, the shifts would be roughly 0.2 eV higher for each positive charge and lower for each negative one, which can be 100% of them, and that isn't added. The few drawn atoms leave the zero of the shifts with a hole unsure by about 0.04 eV, or 8% of a shift of 0.5 eV. In five defects' cells, a cutoff of 600 eV or four k-points moved r²SCAN's shifts by at most 0.01 eV, or 2% of their mean size. Between gases, such shifts were within about 5% of those of PySCF with all electrons, though each metal had only two or three gases. No larger cell was tried, and no second code has repeated a film.", "lab_check": "Against hydroxyls' measured O 1s shifts in eight crystalline hydroxides and oxyhydroxides, r²SCAN's were 14% (0.16 eV) off on average, mostly too small, which passes our bar of 25%. LAK's and HSE06's were 12% off. In amorphous InGaZnO₄, ZnGa₂O₄ and ZnAl₂O₄, seven separations of O 1s from a metal's line, less the same in that metal's own oxide, were 92% (0.23 eV) off in r²SCAN, which misses that bar, though the sources themselves scatter by 0.1 to 0.3 eV. The shifts of metal–metal bonds in GaSe and InSe had the right sign and were 33% too small, but are too few for a test. No shift at a vacancy or a hydride was checked.", "series": "XPS shifts: oxygen vacancies in amorphous Ga–Zn oxide (Ga:Zn = 1:5)", "cell": {"name": "cell 5, site 81", "atoms_with_no_defect": "Ga12 Zn60 O78", "side_Å": 12.34, "film's_density_g/cm³": 5.27}, "charge": "0", "metals_about_the_vacant_site_in_the_perfect_film": "GaZn2", "atoms_within_4_Å_of_the_defect_or_described_below,_by_their_numbers_in_this_cell,_xyz_in_Å": "the vacant site: 0.00 0.00 0.00; Ga 3: 0.53 1.22 0.61; Zn 48: -0.59 -0.23 -1.34; Zn 30: 1.06 -1.40 0.28; O 100: -2.33 -1.01 -0.66; O 143: -0.32 2.82 0.08; O 103: 2.04 -0.83 1.87; O 87: 0.31 1.49 2.49; O 148: -0.30 -2.92 0.44; O 144: 2.38 1.72 0.56; O 131: -0.02 -1.80 -2.40; Ga 10: -2.00 -2.31 0.65; O 138: -0.83 1.17 -2.79; Zn 59: -2.96 0.19 1.15; O 133: -2.26 -1.31 2.13; O 140: 2.37 -2.27 -0.84; Zn 29: -0.97 2.85 -1.84; O 145: -2.48 1.83 2.00; Zn 66: 3.54 0.17 1.08; Zn 34: 1.60 0.37 3.42; Zn 45: -0.17 -3.52 -1.57; Zn 35: 1.90 -1.88 -2.80", "atoms": [{"line": "O 1s of atom 100", "is": "the most changed O within 4 Å", "neighbours_(and_how_many_O_each_metal_has)": "Ga at 1.87 Å (4 O), Zn at 1.96 Å (4 O), Zn at 2.02 Å (3 O), Zn at 2.26 Å (4 O)", "from_the_defect_Å": 2.62, "in_the_perfect_film": "Ga at 1.85 Å (4 O), Zn at 1.91 Å (4 O), Zn at 1.98 Å (4 O), Zn at 2.40 Å (4 O)", "moved_from_there_Å": 0.24, "initial-state_shift_in_r²SCAN_eV": 0.21, "of_which_the_change_from_the_perfect_film_eV": 0.21, "shift_with_the_hole_eV": {"r²SCAN": 0.12, "LAK": 0.13, "HSE06": 0.12}}, {"line": "Ga 2p of atom 3", "is": "a metal with a share of the trapped electrons", "neighbours": "O at 1.89, 1.91 and 1.92 Å; nearest metal Zn at 2.68 Å", "from_the_defect_Å": 1.46, "in_the_perfect_film": "O at 1.79, 1.85, 1.86 and 1.88 Å; nearest metal Zn at 3.00 Å", "moved_from_there_Å": 0.36, "s_electrons_gained_in_r²SCAN": 0.07, "initial-state_shift_in_r²SCAN_eV": 0.34, "of_which_the_change_from_the_perfect_film_eV": 0.46, "shift_with_the_hole_eV": {"r²SCAN": -0.12, "LAK": -0.12, "HSE06": -0.16}}], "other_atoms_within_4_Å": {"columns": "the atom (and its neighbours), its distance from the defect in Å, its initial-state shift in r²SCAN, and the change in that from the perfect film, in eV", "rows": ["Zn 48 (3 O, was 4 O) 1.49 0.84 1.02", "Zn 30 (3 O, was 4 O) 1.78 0.68 1.00", "O 143 (GaZn3) 2.84 0.17 -0.10", "O 103 (Zn4) 2.89 -0.04 0.07", "O 87 (Ga2Zn) 2.91 0.08 -0.15", "O 148 (GaZn3) 2.97 0.46 0.14", "O 144 (GaZn3) 2.99 0.19 -0.15", "O 131 (Zn4) 3.00 -0.05 0.07", "Ga 10 (4 O) 3.12 0.22 0.12", "O 138 (Zn4) 3.14 0.54 -0.14", "Zn 59 (4 O) 3.18 0.26 -0.04", "O 133 (GaZn2) 3.37 -0.09 0.01", "O 140 (Zn4) 3.38 -0.54 0.03", "Zn 29 (4 O) 3.53 -0.01 -0.09", "O 145 (GaZn3) 3.67 0.27 -0.05", "Zn 66 (4 O) 3.70 0.15 0.00", "Zn 34 (4 O) 3.79 -0.07 -0.04", "Zn 45 (4 O) 3.85 0.01 0.10", "Zn 35 (4 O) 3.88 -0.28 0.05"]}, "initial-state_shifts_in_r²SCAN_of_the_cell's_77_O": {"mean_change_from_the_perfect_film_of_the_11_within_4_Å_eV": -0.01, "greatest_eV": {"here": 0.97, "at_the_same_sites_in_the_perfect_film": 0.86}, "number_over_+0.8_eV": {"here": 2, "at_the_same_sites_in_the_perfect_film": 2}}, "mean_seconds_for_one_hole_on_16_vCPUs,_with_the_last_two_starting_from_r²SCAN's_orbitals": {"the start in PBEsol": 195, "r²SCAN": 256, "LAK": 287, "HSE06": 1964}, "run_times": ["r²SCAN ground state, with core levels and field gradients, in VASP, 2 runs (149 to 150 atoms): 395 to 401 s each on 16 vCPUs (AMD EPYC).", "single points with a core hole in r²SCAN, then LAK, then HSE06, in VASP, 2 runs (149 atoms): 2,425 to 2,985 s each on 16 vCPUs (AMD EPYC).", "LAK ground state, with core levels and field gradients, in VASP (149 atoms): 446 s on 16 vCPUs (Intel Xeon).", "HSE06 ground state, with core levels and field gradients, in VASP (149 atoms): 2,613 s on 16 vCPUs (AMD EPYC)."]}